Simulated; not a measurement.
{"formula": "CuInTeS", "space_group": "R3m", "property": "Seebeck coefficient against doping and temperature", "of": {"carriers": "electrons"}, "method": {"name": "Boltzmann equation at a constant relaxation time, on HSE06's bands with spin–orbit coupling, as our own script fitted them to its levels and r²SCAN's", "program": "The DFT code and BoltzTraP2 26.3.1", "known_error": "In our tests on five undoped semimetals at 300 K, it had the wrong sign in two, and missed the measured coefficients by 8 to 79 μV/K, while it gave another, Fe₂VAl, a false gap of about 1 eV. In later tests with the DFT code on ScAs and WSi₂, whose bands overlap by over 1 eV, it had the right signs, and missed their small coefficients by up to 7 μV/K. Our only test on a doped crystal whose bands overlap by over 0.1 eV in r²SCAN was Cu₃SbSe₄, which is really a semiconductor, and there it missed measured coefficients by up to 370 μV/K."}, "notes": ["BoltzTraP2 interpolated the bands from 694 k-points that symmetry leaves distinct, and misses further points near the edges by about 4 meV.", "Each mass is that of one parabolic band with as many electrons and the same conductivity or Seebeck coefficient. Those are of the electrons alone, and count the undoped crystal's own among them.", "The values without an axis are for grains of all orientations side by side.", "While one sign of carrier conducts, the coefficient depends on how the relaxation time changes with energy, and not on its length. The second set of values has scattering in proportion to the density of states, which in doped crystals missed measurements by more, nearly always falling short, and sometimes had the wrong sign. Among undoped semimetals it had the measured sign in CoSi, NbP, NbAs, TaAs and ScAs, but on r²SCAN's bands not in Fe₂VAl.", "Doping only moves the Fermi level in the static crystal's bands, which is crude at 10²¹ per cm³. Phonon drag and polarons are left out, and whether the crystal can be so doped or so heated isn't calculated.", "The remaining notes are on the crystal's structure and ground state.", "r²SCAN+rVV10 puts Cu's and Ag's filled d levels too high, so such a compound's gap is typically 0.6 to 1.1 eV too narrow, and can close."], "caution": "Some of these results are doubtful; see the notes after them.", "structure": {"cell": {"a": 4.188, "c": 20.178}, "sites": [["Cu", "3a", 0, 0, 0], ["In", "3a", 0, 0, 0.4963], ["Te", "3a", 0, 0, 0.6319], ["S", "3a", 0, 0, 0.114]], "relaxed_in": "r²SCAN+rVV10", "starting_structure": "a calculated one from the Alexandria database"}, "values": {"net_doping_per_cm3": [1e+18, 1e+19, 1e+20, 1e+21], "seebeck_coefficient_microvolt_per_K": {"300 K": [-23, -23, -21, -18], "600 K": [-30, -31, -32, -35], "900 K": [-31, -32, -36, -52]}, "seebeck_coefficient_with_scattering_by_density_of_states_microvolt_per_K": {"300 K": [-28, -28, -22, -9], "600 K": [-26, -26, -26, -18], "900 K": [-22, -22, -24, -26]}, "seebeck_coefficient_by_axis_microvolt_per_K": {"a": {"300 K": [-20, -20, -18, -16], "600 K": [-22, -22, -24, -30], "900 K": [-18, -18, -23, -44]}, "c": {"300 K": [-36, -36, -33, -24], "600 K": [-63, -63, -62, -50], "900 K": [-83, -84, -84, -75]}}, "conductivity_over_relaxation_time_1e18_per_ohm_m_s": {"300 K": [38, 39, 41, 61], "600 K": [39, 40, 41, 61], "900 K": [42, 43, 44, 63]}, "conductivity_over_relaxation_time_by_axis_1e18_per_ohm_m_s": {"a": {"300 K": [46, 46, 49, 66], "600 K": [47, 47, 49, 67], "900 K": [51, 51, 52, 68]}, "c": {"300 K": [23, 23, 25, 50], "600 K": [24, 24, 26, 50], "900 K": [26, 26, 28, 51]}}, "undoped_seebeck_coefficient_microvolt_per_K": {"300 K": -23, "600 K": -30, "900 K": -31}, "undoped_seebeck_coefficient_with_scattering_by_density_of_states_microvolt_per_K": {"300 K": -28, "600 K": -26, "900 K": -22}, "undoped_seebeck_coefficient_by_axis_microvolt_per_K": {"a": {"300 K": -20, "600 K": -22, "900 K": -17}, "c": {"300 K": -36, "600 K": -63, "900 K": -83}}, "undoped_conductivity_over_relaxation_time_1e18_per_ohm_m_s": {"300 K": 38, "600 K": 39, "900 K": 42}, "undoped_conductivity_over_relaxation_time_by_axis_1e18_per_ohm_m_s": {"a": {"300 K": 46, "600 K": 47, "900 K": 51}, "c": {"300 K": 23, "600 K": 24, "900 K": 26}}, "undoped_carriers_of_each_sign_per_cm3": {"300 K": 2.4e+20, "600 K": 2.8e+20, "900 K": 3.5e+20}, "fermi_level_above_the_conduction_band_bottom_eV": {"300 K": [0.12, 0.13, 0.15, 0.32], "600 K": [0.12, 0.13, 0.14, 0.32], "900 K": [0.12, 0.13, 0.14, 0.31]}, "conductivity_mass_in_electron_masses": {"300 K": [0.26, 0.26, 0.28, 0.47], "600 K": [0.31, 0.31, 0.32, 0.49], "900 K": [0.37, 0.37, 0.38, 0.51]}, "seebeck_mass_in_electron_masses": {"300 K": [0.79, 0.79, 0.74, 0.67], "600 K": [0.78, 0.77, 0.76, 0.74], "900 K": [0.79, 0.79, 0.79, 0.83]}, "highest_power_factor_over_relaxation_time_1e10_W_per_m_K2_s": {"300 K": 2.1, "600 K": 7.5, "900 K": 17}, "doping_at_that_power_factor_per_cm3": {"300 K": 1e+17, "600 K": 1e+21, "900 K": 1e+21}, "seebeck_coefficient_at_that_power_factor_microvolt_per_K": {"300 K": -23, "600 K": -35, "900 K": -52}, "overlap_of_these_bands_eV": 0.29}, "ground_state": {"method": "r²SCAN+rVV10", "program": "dft", "energy_above_hull_meV_per_atom": 102, "magnetic_order": "none"}, "notes_on_the_results": {"notes": ["The bands are r²SCAN's, corrected by a fit to HSE06's own levels at 78 k-points. Near the edges the fit misses a point that is left out of it by about 12 meV, on average.", "The bands have an overlap of 0.29 eV, against an overlap of 0.30 eV in r²SCAN with spin–orbit coupling. A narrow gap or an overlap can change much with the method, and these results with it.", "Within 0.3 eV of their bottom, the conduction bands have minima at a point near k = (0.08, 0.08, 0) (6 valleys, in one spin–orbit branch) and at a point near k = (0.08, 0.08, 0) (one valley, in one spin–orbit branch, 0.05 eV higher). Here k is in the reciprocal axes of the conventional cell. Valleys with a barrier of under 15 meV between them count as one. Where the coupling parts the spins, a valley that is named for a point may lie beside it.", "If the real crystal has a gap, even HSE06 may leave it too narrow or closed, since the structure was relaxed without one, which can move the bonds that set it.", "The undoped crystal's own electrons and holes change the coefficient by 10 μV/K or more up to 10²⁰ per cm³ at 300 K, up to 10²⁰ at 600 K and up to 10²¹ at 900 K, and the second set's often at heavier doping and lower temperature too. Those values hang on the overlap, and on giving electrons and holes the same relaxation time.", "The undoped values hang on the overlap, and the coefficient above all on the assumption that electrons and holes have the same relaxation time.", "The highest power factor is sought among the dopings of 10¹⁷ to 10²¹ per cm³ that give the coefficient the carriers' own sign, and leave the Fermi level within 0.5 eV of the overlap. At 300, 600 and 900 K it is still rising at one of those limits. At 300, 600 and 900 K its coefficient is under 100 μV/K in size, so the carriers' own conduction of heat would leave a poor thermoelectric."]}, "run_times": {"this_property": ["r²SCAN single point, 2 runs (4 atoms): 5 s (108 k-points) and 30 s (2,048 k-points) on 4 vCPUs (Intel Xeon).", "r²SCAN single point with band energies, 3 runs (4 atoms, 500 k-points): from 12 s (bands at 31 k-points) to 25 s (bands at 38 k-points) on 4 vCPUs (Intel Xeon), summing to 57 s.", "r²SCAN single point with band energies (4 atoms, 500 k-points, bands at 740 k-points): 21 s on 16 vCPUs (Intel Xeon).", "r²SCAN+SOC single point with band energies, 8 runs (4 atoms, 500 k-points): from 8 s to 47 s (both of those: bands at 131 k-points) on 16 vCPUs, summing to 3.7 min.", "r²SCAN+SOC single point with band energies (4 atoms, 500 k-points, bands at 10 k-points): 32 s on 4 vCPUs (Intel Xeon).", "Gaussian-process model of a hybrid's correction to the bands, 4 runs: 2 to 3 s each on 4 vCPUs (AMD EPYC), summing to 11 s.", "HSE06+SOC single point with band energies, 3 runs (4 atoms, 64 k-points, light settings): from 52 s (bands at 28 k-points) to 2.1 min (bands at 20 k-points) on 16 vCPUs, summing to 4.5 min.", "BoltzTraP2, band interpolation and Boltzmann transport (4 atoms, 6 bands, 694 irreducible k-points): 41 s on 4 vCPUs (AMD EPYC).", "BoltzTraP2, band interpolation and search for valleys (4 atoms, 6 bands, 694 irreducible k-points): 38 s on 4 vCPUs (AMD EPYC).", "Together these used 2.5 vCPU-hours."]}}